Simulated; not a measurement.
{"formula": "YScO2(O2)", "space_group": "Cm", "property": "point defect", "of": {"defect": "O vacancy", "site": ["O", "2a", 0.3278, 0, 0.0969]}, "method": {"name": "DD-RSH-CAM supercell at one k-point, with the atoms held where r²SCAN left them after a search in PBEsol, and corrected for its size", "program": "VASP 6.6.1, with our DFT code for the band gap and the permittivities, and pydefect 0.10.1 for the correction", "known_error": "Seven anion vacancies' levels were 0.2 eV from measured ones on average."}, "notes": ["VASP then ran DD-RSH-CAM on four of the defect's structures and on the perfect cell, with the atoms held. Those are the states that were stable in r²SCAN or might become so, and the hybrid hasn't tested any other charge. The valence-band top is the perfect cell's highest level, moved by r²SCAN's step from its k-point to the true top, and the gap of 6.9 eV is DD-RSH-CAM's by our DFT code. DD-RSH-CAM's share of exact exchange falls from 100% at short range to 24% at long range, which is the inverse of the crystal's electronic permittivity, and is half way between at 0.3 Å.", "In our tests on nine oxides of Zn, Cd or main-group metals, DD-RSH-CAM's gap was always wider than the measured one, by 0.7 eV on average. So this gap may be too wide, and levels may lie nearer one edge or both than is given.", "The remaining notes are on the crystal's structure and ground state.", "The gap in r²SCAN is typically 20 to 30% too narrow, by our tests."], "caution": "Some of these results are doubtful; see the notes after them.", "values": {"host_band_gap_eV": 6.95, "stable_charges": null, "transition_levels": [{"charges": "+2/0", "above_valence_band_eV": null, "below_conduction_band_eV": null}, {"charges": "0/-1", "above_valence_band_eV": null, "below_conduction_band_eV": null}, {"charges": "-1/-2", "above_valence_band_eV": null, "below_conduction_band_eV": null}]}, "structure": {"cell": {"a": 6.687, "b": 3.558, "c": 5.945, "beta": 96.06}, "sites": [["Y", "2a", 0, 0, 0], ["Sc", "2a", 0.3608, 0, 0.4551], ["O", "2a", 0.038, 0, 0.3874], ["O", "2a", 0.3278, 0, 0.0969], ["O", "2a", 0.5855, 0, 0.7637], ["O", "2a", 0.7762, 0, 0.6639]], "relaxed_in": "r²SCAN", "starting_structure": "a calculated one from the Alexandria database"}, "ground_state": {"method": "r²SCAN", "program": "our DFT code", "energy_above_hull_meV_per_atom": 76, "magnetic_order": "none"}, "notes_on_the_results": {"notes": ["Charges from +2 to −2 were calculated, in a supercell of 78 atoms whose images lie 9.8 Å apart. There, at one mean-value k-point, away from Γ, VASP relaxed 15 defect structures with PBEsol, and then, with r²SCAN, the best at each charge that the defect held. A relaxation stops, often at its first step in the second functional, once it is predicted to gain under 4 meV more in the first or 8 meV in the second, and that gain is counted. One that runs out of steps may have up to 50 meV left. The size correction (after Kumagai and Oba) uses a static permittivity of 11.9 to 13.9 by axis. Of three sites it is on the one that is lowest at a charge of 0, by 0.00 and 0.44 eV in PBEsol. Its other charges were started only there, and on another site its levels may differ. Of the four sites that O has, only three were calculated.", "As the Fermi level rises through the gap, the defect's charge seems to go from +2 to 0, then −1, then −2. (+2/0) isn't settled: at a charge of +1, its electron might trap itself in so polar a crystal, and no distortion that would trap it was calculated. Whatever that state's energy, the charges +2 and 0 cross 0.96 eV above the valence-band top and 5.99 eV below the conduction-band bottom. The charge of 0 may not be stable at all, since the state at a charge of +1 may lie lower. (0/−1) isn't settled, and came out 3.62 eV above the valence-band top and 3.33 eV below the conduction-band bottom. (−1/−2) isn't settled, and came out 3.83 eV above the valence-band top and 3.12 eV below the conduction-band bottom.", "Counting from the valence-band top, the study from r²SCAN's energies, in HSE06's gap of 5.4 eV, has (0/−1) at 2.56 eV; (−1/−2) at 2.56 eV. That puts (0/−1) 2.89 eV and (−1/−2) 2.89 eV below HSE06's conduction-band bottom.", "At a charge of 0, one O atom nearby moves 2.8 Å, into the empty site (so that the vacancy is then on that atom's site), and then has 1 Sc at 2.11 Å and 3 Y at 2.19 to 2.24 Å. At a charge of −1, with one unpaired electron and 86% of the atoms' spin on two O, one O atom nearby moves 2.8 Å, into the empty site (so that the vacancy is then on that atom's site), and then has 1 Sc at 2.10 Å and 3 Y at 2.18 to 2.23 Å. At a charge of −2, one O atom nearby moves 2.9 Å, into the empty site (so that the vacancy is then on that atom's site), and then has 3 Y at 2.18 to 2.25 Å, 1 Sc at 2.18 Å and 1 O at 2.64 Å, while one other O atom moves 2.2 Å towards the site. At a charge of +2, its nearest Sc (at first 2.12 Å away) moves about 0.2 Å outwards, and its 3 nearest Y (at first 2.22 Å away) move about 0.2 Å outwards.", "At a charge of −2, DD-RSH-CAM leaves a force of 1.2 eV/Å, net of any in the perfect cell, on an atom, so that state might gain up to some tenths of an eV by relaxing.", "At a charge of 0, −1 and −2 the vacancy has moved from the site that is named to a neighbouring one, which may be of another kind. Only the nearest neighbours are listed, so longer bonds may be left out."]}, "run_times": {"this_property": ["Our DFT code, r²SCAN DFPT permittivity and Born charges with their ground state (6 atoms, 128 k-points, further k-points of its own for the field's response): 7 s on 4 vCPUs (AMD EPYC).", "Our DFT code, RPA@r²SCAN dielectric matrix at one q-point with its ground state (6 atoms, 9 k-points, 631 empty bands, 150 eV screening cutoff): 10 s on 4 vCPUs (AMD EPYC).", "Our DFT code, DD-RSH-CAM single point (6 atoms, 100 k-points): 24 s on 16 vCPUs (AMD EPYC).", "Our DFT code, DD-RSH-CAM's screened stand-in single point with band energies (6 atoms, 100 k-points, bands at 5 k-points): 37 s on 16 vCPUs (AMD EPYC).", "Our DFT code, r²SCAN single point (6 atoms, 128 k-points): 7 s on 4 vCPUs (Intel Xeon 6975P-C).", "Our DFT code, HSE06 single point with band energies (6 atoms, 100 k-points, bands at 5 k-points): 29 s on 16 vCPUs (AMD EPYC).", "Our DFT code, r²SCAN single point with band energies (6 atoms, 288 k-points, bands at 4 k-points): 7 s on 4 vCPUs (AMD EPYC).", "Our DFT code, r²SCAN DFPT Γ-point phonons, permittivity and Born charges with their ground state (6 atoms, 128 k-points, further k-points of its own for the field's response): 10 s on 16 vCPUs (AMD EPYC).", "pydefect, finite-size charge corrections, 18 runs: 2 to 3 s each on 4 vCPUs, summing to 44 s.", "Its runs, timed or not, include those on the perfect crystal, and the semilocal search for the defect's structures."]}}